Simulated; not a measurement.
{"formula": "Cd(NH3)2Br2", "space_group": "C2/m", "property": "band gap", "method": {"name": "HSE06, without phonons or spin–orbit coupling, but for the values that name the coupling", "program": "dft"}, "structure": {"cell": {"a": 8.46, "b": 8.387, "c": 4.115, "beta": 90.21}, "sites": [["Cd", "2a", 0, 0, 0], ["N", "4i", 0.2668, 0, 0.0085], ["H", "4i", 0.3157, 0, 0.7832], ["H", "8j", 0.1894, 0.4026, 0.8729], ["Br", "4h", 0, 0.2359, 0.5]], "relaxed_in": "r²SCAN+rVV10", "starting_structure": "a guess, made by putting other elements into another crystal's structure, and relaxing or resizing it with learned potentials"}, "values": {"band_gap_eV": 4.6, "gap_type": "direct", "valence_top_at": "Γ", "conduction_bottom_at": "Γ", "least_direct_gap_eV": 4.6, "band_gap_with_spin_orbit_eV": 4.53}, "ground_state": {"method": "r²SCAN+rVV10", "program": "dft", "energy_above_hull_meV_per_atom": 0, "band_gap_eV": 3.79, "magnetic_order": "none"}, "notes_on_the_results": {"notes": ["The gap with spin–orbit coupling is HSE06's, less the 0.07 eV that the coupling takes from the gap in r²SCAN on this structure."], "on_the_method": {"known_error": "In our tests on ten ionic halides to which it gave 4 to 6 eV, HSE06 was 1.1 to 2.6 eV narrower than the measured band gap."}}, "run_times": {"this_property": ["HSE06 single point with band energies (11 atoms, 45 k-points, bands at 5 k-points): 7 s on 16 vCPUs (AMD EPYC).", "r²SCAN single point, 2 runs (11 atoms): 7 s (64 k-points) and 8 s (250 k-points) on 4 vCPUs (AMD EPYC).", "r²SCAN single point with band energies (11 atoms, 64 k-points, bands at 136 k-points): 5 s on 16 vCPUs (AMD EPYC).", "r²SCAN single point with band energies (11 atoms, 64 k-points, bands at 25 k-points): 6 s on 4 vCPUs (AMD EPYC).", "r²SCAN+SOC single point with band energies (11 atoms, 64 k-points, with a search for the band edges over many further k-points): 6 s on 16 vCPUs (AMD EPYC).", "Together these used 6.2 vCPU-minutes.", "Of these, the runs added for a study of the band edges with spin–orbit coupling (methods run: r²SCAN, r²SCAN+SOC) used 4.3 vCPU-minutes.", "A calculation may also rest on runs that weren't added for it."]}}